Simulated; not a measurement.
{"formula": "Hf3Ga2Sb", "space_group": "Pbcm", "property": "Mössbauer parameters", "of": {"nucleus": "121Sb"}, "method": {"name": "r²SCAN", "program": "dft", "known_error": "In our tests its isomer shifts missed 16 measured ones by 0.5 mm/s on average, and its quadrupole couplings missed 83 measured ones of various elements, three of them Sb's, by 10% in the median."}, "notes": ["The parameters are for atoms at rest. Velocities are for the γ ray of 37.13 keV. The coupling is eQVzz, for the ground level's tabulated quadrupole moment Q of −543 mb (Stone, IAEA, INDC(NDS)-0833, 2021).", "The isomer shift is against InSb, from the density at the nucleus by a straight line that is fitted to the measured shifts of 16 sites. In our tests that line put InSb itself at +0.47 mm/s, and not at zero. How well it ranks similar crystals hasn't been tested.", "Spin–orbit coupling is left out, which can move the gradients at and beside Hf and Sb. In our tests it moved some heavy elements' by next to nothing, and Bi's in Bi₂Se₃ by over half."], "structure": {"cell": {"a": 9.324, "b": 8.7, "c": 5.653}, "sites": [["Hf", "4c", 0.118, 0.25, 0], ["Hf", "4d", 0.1976, 0.619, 0.25], ["Hf", "4d", 0.3905, 0.0296, 0.25], ["Ga", "4c", 0.5723, 0.25, 0], ["Ga", "4d", 0.3557, 0.3566, 0.25], ["Sb", "4d", 0.0871, 0.9474, 0.25]], "relaxed_in": "r²SCAN", "starting_structure": "a calculated one from the Materials Cloud three-dimensional crystals database, as copied in the data set Massive Atomic Diversity"}, "values": {"sites": {"Sb": {"isomer_shift_mm_per_s": 2.12, "quadrupole_coupling_mm_per_s": 4.48, "Vzz_1e21_V_per_m2": -10.2, "asymmetry": 0.03, "Vzz_axis": "at 27° to its shortest bond (to Hf)"}}}, "ground_state": {"method": "r²SCAN", "program": "dft", "energy_above_hull_meV_per_atom": 0, "magnetic_order": "none"}, "notes_on_the_results": {"notes": ["By Löwdin's projections, Sb's valence shell holds 1.41 s and 3.55 p electrons, of which the p orbital along the axis of Vzz holds 1.22 electrons, and the two across it 1.16 each on average. These counts move charge from anions to cations, so they compare only between sites with like neighbours, and to about 0.03 electron. In our tests an imbalance of under 0.2 electron followed the gradient poorly. In a few test crystals an s electron was worth about −19 mm/s of shift, and a p electron +1."]}, "run_times": {"this_property": ["r²SCAN single point with electric field gradients, 2 runs (24 atoms): 41 s (192 k-points) and 44 s (400 k-points) on 16 vCPUs (AMD EPYC).", "r²SCAN single point (24 atoms, 192 k-points): 60 s on 16 vCPUs (AMD EPYC).", "Together these used 39 vCPU-minutes."]}}